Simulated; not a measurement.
{"formula": "Ta4Co5", "space_group": "I4/mmm", "property": "magnetic ground state among collinear orders", "method": {"name": "r²SCAN", "program": "dft", "known_error": "On metals of V to Ni other than oxides and halides in our tests, it told rightly whether a magnet has a net moment or is an antiferromagnet in 82 of 96, made strong magnets' net moments 14% too large on average, and gave moments to 13 of 22 that have no magnetic order. Its competing phases and elements may have used any of our builds. Put on one zero, their energies agreed within 0.13 meV per atom in nine of ten, but about one magnetic run in fifty ended in another state."}, "notes": ["The moments are spins alone, and a site's is that within a sphere whose radius is about 0.4 of its atom's shortest bond.", "A label such as Co1 counts that element's sites, in the structure's order.", "The values with spin–orbit coupling rest on a further run, with no atom moved and the spins started along c. All the others leave it out.", "The polarisation is averaged over about 0.1 eV.", "Moments that are too large can reverse the polarisation's sign, as they do in iron.", "r²SCAN puts the magnetic metals Cr, Fe and Co too low in energy beside many of their compounds, so one that has been made can seem unstable, most of all where that element is among its competing phases.", "In our tests r²SCAN made most magnetic metals' net moments too large, a few by over half. A weak moment can be several times too large, and even a large one may not be real."], "caution": "Some of these results are doubtful; see the notes after them.", "values": {"magnetic_order": "ferromagnetic", "kind_of_order_is_decided_in_this_method": true, "net_moment_μB_per_formula_unit": 4.24, "magnetisation_T": 0.4, "site_moments_μB": {"Ta": -0.07, "Co1": 0.07, "Co2": 1.3}, "spin_polarisation_at_fermi_level_percent": 25, "with_spin_orbit": {"sizes_of_spin_moments_μB": {"Co": {"from": 0.05, "to": 1.29}}, "net_spin_moment_μB_per_formula_unit": 4.27}, "without_it_on_the_same_k_points": {"sizes_of_spin_moments_μB": {"Co": {"from": 0.05, "to": 1.3}}, "net_spin_moment_μB_per_formula_unit": 4.26}, "list_of_orders": [{"order": "spins opposed in half of the Co2–Co2 pairs at 2.56 Å, half at 2.80 Å and none at 5.39 Å", "energy_meV_per_magnetic_atom": -0.3}, {"order": "parallel spins", "energy_meV_per_magnetic_atom": 0}, {"order": "spins opposed in half of the Co2–Co2 pairs at 2.56 Å, all at 2.80 Å and half at 5.39 Å", "energy_meV_per_magnetic_atom": 6.4}, {"order": "spins opposed in half of the Co2–Co2 pairs at 2.56 Å, none at 2.80 Å and half at 5.39 Å", "energy_meV_per_magnetic_atom": 10.1}, {"order": "spins opposed in all of the Co2–Co2 pairs at 2.56 Å, none at 2.80 Å and all at 5.39 Å", "energy_meV_per_magnetic_atom": 35}]}, "structure": {"cell": {"a": 7.894, "c": 3.987}, "sites": [["Ta", "8i", 0.3075, 0, 0], ["Co", "2a", 0, 0, 0], ["Co", "8h", 0.3419, 0.3419, 0]], "relaxed_in": "r²SCAN", "starting_structure": "a calculated one from the Alexandria database"}, "ground_state": {"method": "r²SCAN", "program": "dft", "energy_above_hull_meV_per_atom": 127}, "notes_on_the_results": {"notes": ["By their coarse meshes of k-points, the list's energies can be several meV off.", "This is the lowest state found from 22 collinear starts. The list's distances and energies, per magnetic atom, are from rougher runs with fewer k-points, on one structure close to the final one. With the two compared states relaxed and with the full k-points, the best other state lies 7.8 meV per magnetic atom higher. The list leaves out further states, from +10.7 up. The atoms that count as magnetic here are 4/5 of the Co."]}}